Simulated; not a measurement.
{"formula": "LiLa2RuO6", "space_group": "P2_1/c", "property": "magnetic ground state among collinear orders", "method": {"name": "r²SCAN", "program": "dft", "known_error": "On insulators without a U in our tests, it told rightly whether a magnet has a net moment or is an antiferromagnet in 124 of 135, missed measured ordered moments by 0.4 μB on average, and gave an order to 9 of 22 that really have none. Its competing phases and elements may have used one too. Put on one zero, their energies agreed within 0.13 meV per atom in nine of ten, but about one magnetic run in fifty ended in another state."}, "notes": ["The moments are spins alone, and a site's is that within a sphere whose radius is about 0.4 of its atom's shortest bond. That holds only a third to three quarters of a 4d or 5d ion's spin.", "A label such as O1 counts that element's sites, in the structure's order."], "caution": "Some of these results are doubtful; see the notes after them.", "values": {"magnetic_order": "antiferromagnetic", "kind_of_order_is_decided_in_this_method": true, "net_moment_μB_per_formula_unit": 0.0, "site_moments_μB": {"Ru": [1.55, -1.55], "O1": [0.13, -0.13], "O2": [0.11, -0.11], "O3": [0.12, -0.12]}, "list_of_orders": [{"order": "the ground state's order (spins opposed in all of the Ru–Ru pairs at 5.55 Å, half at 5.57 Å and all at 5.65 Å)", "energy_meV_per_magnetic_atom": -18.1}, {"order": "spins opposed in none of the Ru–Ru pairs at 5.55 Å, all at 5.57 Å and none at 5.65 Å", "energy_meV_per_magnetic_atom": -16.0}, {"order": "spins opposed in none of the Ru–Ru pairs at 5.55 Å, half at 5.57 Å and all at 5.65 Å", "energy_meV_per_magnetic_atom": -15.7}, {"order": "spins opposed in all of the Ru–Ru pairs at 5.55 Å, half at 5.57 Å and none at 5.65 Å", "energy_meV_per_magnetic_atom": -13.7}, {"order": "parallel spins", "energy_meV_per_magnetic_atom": 0}]}, "structure": {"cell": {"a": 5.548, "b": 5.648, "c": 9.599, "beta": 125.25}, "sites": [["Li", "2a", 0, 0, 0], ["La", "4e", 0.2404, 0.047, 0.7489], ["Ru", "2d", 0.5, 0, 0.5], ["O", "4e", 0.1769, 0.1981, 0.4589], ["O", "4e", 0.2604, 0.7184, 0.4565], ["O", "4e", 0.338, 0.0195, 0.2582]], "relaxed_in": "r²SCAN", "starting_structure": "a measured one from the Crystallography Open Database"}, "measured": ["The measured magnetic order is antiferromagnetic, with ferromagnetic layers stacked antiferromagnetically, by neutron diffraction, on a powder, at low temperature (quoted by Thompson et al., Physical Review B, 2016).", "The measured ordered moment of its Ru atoms is 2.2 ± 0.2 μB, by neutron diffraction (Battle et al., Journal of Solid State Chemistry, 2003).", "A real order can be non-collinear, or repeat over a longer distance than any of the few arrangements that are calculated.", "An ordered moment that is measured by neutrons includes the orbital part, and in an antiferromagnet is lowered by zero-point fluctuations of the spins, while a calculated one is the spin within a sphere."], "ground_state": {"method": "r²SCAN", "program": "dft", "energy_above_hull_meV_per_atom": 0}, "notes_on_the_results": {"notes": ["By their coarse meshes of k-points, the list's energies can be several meV off.", "Spins are opposed in all of the Ru–Ru pairs at 5.55 Å and in half at 5.57 Å. The spins form alternating (1 1 −1) layers, 4.0 Å apart.", "This is the lowest state found from nine collinear starts. The list's distances and energies, per Ru, are from rougher runs with fewer k-points, on the structure relaxed from parallel spins. With the full k-points, and relaxed only where that promised a gain, this state lies 17.9 meV per Ru below parallel spins. Relaxing this order promised next to no gain, so its structure is the one to which the parallel start relaxed. The list leaves out further states, from −8.5 up.", "Without a U, the gap in r²SCAN of a compound with moments on an open d shell can be several times too narrow.", "The ground state leaves out spin–orbit coupling, which is strong on Ru, and can change or remove the moments, and with them the order and any gap."]}}